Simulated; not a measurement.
{"film": "amorphous In–Ga oxide (In:Ga = 3:1)", "defect": "two H in an oxygen vacancy", "method": "Plane-wave PAW DFT in our DFT code, at the one k-point (¼, ¼, ¼) and at the film's own fixed lattice. r²SCAN found the structures, with the middle of a smooth cutoff at 330 eV in the searches and then at 540 eV. HSE06, DD-PBE0 and HISS are single points at those structures, at 510 eV. DD-PBE0 has 1/ε∞ = 0.255 of exact exchange, by the film's calculated ε∞, and HISS is a double range-separated hybrid. An even number of electrons was relaxed without spin, and then tested for a lower magnetic state in r²SCAN, but in the hybrids only at saddles with a narrow gap. \"HSE06, relaxed\" is no single point, but has each structure converged again in HSE06. At each charge DFT relaxed starting structures about the site, and for a full shell that stayed there a learned potential proposed more. The lowest form at the site was taken, which needn't be the lowest in the cell. Where hops were searched, it then settled, step by step, into any lower minimum that it reaches with its electrons kept, either over less than 0.2 eV or, if that minimum is no hop away, by a way no higher than its lowest hop. Values are for the settled form unless they say otherwise. At charge 0 only forms with both H on metals were searched, and others may lie lower. At +2, which was searched less widely, the pair is H₂, or one H on metal with a hydroxyl near it. A formation energy has the Fermi level at the conduction edge, counts O from ½O₂ and H from ½H₂ at rest, and has Kumagai and Oba's correction for a charge's images. A level (q/q′) is the Fermi level at which those charges tie. Levels are counted from the same method's conduction edge in the perfect cell, with its atoms at rest, so a negative one is in the gap and a positive one in the band. A hop moves an O or H by over 1.5 Å to another site, or changes what an H is bonded to. It keeps any trapped electrons at every minimum and saddle on its way, and in r²SCAN has a barrier back of at least 0.15 eV. Its barrier is r²SCAN's highest saddle over the start, with no zero-point energy or correction for images. Where it has several, those within 0.1 eV of that one were tested too, and some lower ones, as where its prefactor is large. Its rate adds the waiting time over any of them that lengthens the wait by a quarter or more in some method. An untested one may still be the slowest. A rate is along that one way, and counts no time in any minimum but the start. A hop's end may fall further. A single hop may be undone, so these aren't the activation energies of diffusion. Rates are from harmonic transition-state theory with quantum modes and no thermal expansion, times Skodje and Truhlar's tunnelling factor for a parabolic barrier. A prefactor is one saddle's rate divided by exp(−barrier/kT), so it includes the zero-point energy, which the barrier leaves out. Every method's rate has r²SCAN's prefactor, in which any other mode within 15 cm⁻¹ of zero counts as 15. A site that has no such form, as one that traps nothing, has no value. A hop is a site's lowest of its sort in r²SCAN, even where the defect would sooner ionise. A site has no value where none of that sort was converged, and may have none where its search suggests a lower one, so those that have one needn't be typical. Nor has it one in a method in which the hop is shallow, with a filled level at its start or a counted saddle over the conduction edge or within 0.3 eV of it. Two sites of a cell that give the same values, as where they lead to one form, count once. Each quantity is over the sites that have it in all the methods shown, and a method that lacks over a fifth of its sites isn't shown. Sites are grouped by the metals about the vacant site, the hydroxyl's O or the hydride, and for a level about the O that was taken out.", "film's_making": "The film is modelled by 8 cubic, periodic and stoichiometric cells of 180 atoms, with no surface and no hydrogen of their own. A learned potential cooled each from a melt, at 10 K/ps from 1,900 to 700 K, at no pressure. r²SCAN relaxed the cells to zero pressure, though a cube keeps a shear stress of about 1 GPa, and aged them: it put a vacancy (neutral, and +2) or a proton at each O, or a hydride beside each metal atom, relaxed, undid that and relaxed again, and kept any form that was over 0.04 eV lower with no O–O or metal–metal bond. A wider search can still find lower ones. A sputtered or ALD film isn't made so, and its structure may differ.", "known_errors": {"levels": "At 34 sites r²SCAN's search was repeated with twice the effort and another seed. Of their 60 forms, 49 kept their energy within 0.05 eV. Seven came out lower, by up to 0.4 eV (about 30% of r²SCAN's gap), and four higher, by up to 0.75. Forms in five compositions were relaxed again in cells eight times as large, in r²SCAN at the lower cutoff and with no new search. Some bare vacancies then gave their electrons to the band, and fell by 0.4 to 1.5 eV (30% of r²SCAN's gap or more), so the small cell can hold forms that a film wouldn't. They were all three neutral ones whose filled level lay within 0.3 eV of the conduction edge, three of 13 from there to 0.7, and seven of nine at +1 within 0.6, but none of 13 deeper forms. With electrons kept at the defect, 39 levels moved by 0.05 eV (root mean square; 4% of that gap), and 81 formation energies by 0.06, but 20 others, in which more than five atoms move over 0.5 Å, by 0.18 (15%). At the same structures, 16 r²SCAN levels differed in VASP by 0.04 eV, and 40 formation energies by 0.07 (root mean squares; 3 and 5% of the gap). From each method's conduction edge, 29 levels lay on average 0.57 eV higher in r²SCAN than in the RPA with G₀W₀'s edge, and 0.40 higher in HSE06 (19 and 14% of G₀W₀'s gap). DD-PBE0's and HISS's differed from the RPA's by 2 and 5% of it (root mean squares), though their gaps are 17% wider.", "hops": "At 34 sites r²SCAN's search was repeated with twice the effort and another seed. Of their 50 lowest barriers, 37 stayed within 0.05 eV. The rest moved by a median of 24%, and three several-fold, mostly as the defect began in another form. At the full cutoff and with opposite finite differences, 12 hops' r²SCAN prefactors moved by 0.08 of a decade (root mean square; 20%), but the harmonic approximation itself wasn't tested. Converged again in cells eight times as large, in r²SCAN at the lower cutoff, 61 barriers moved by 0.10 eV (root mean square; 12% of their mean), and most where the defect rearranges the film widely. Nine more had saddles whose filled level lay over r²SCAN's conduction edge or within 0.3 eV of it, and at least four of those ionised. Even with their electrons kept at the defect, the nine fell by 25% on average (17% in HSE06 at those structures), and two by over 75%. At the same structures, 31 r²SCAN barriers differed in VASP by 0.05 eV (root mean square; 6%). Against the RPA at the same structures, 36 barriers of defects with H were on average 12% lower in r²SCAN, and 7 to 8% in HSE06 and DD-PBE0, while HISS's scattered by 12%. For 24 of bare vacancies, the root mean square difference was 5% in HSE06 and DD-PBE0, 10% in r²SCAN and 14% in HISS."}, "lab_check": {"levels": "We found no measured thermodynamic level or formation energy of this defect in an amorphous film, so those and their trends with composition are unchecked. HSE06's gap of amorphous InGaZnO₄ is 21% under measured ones, and DD-PBE0's and HISS's are 8 to 9% over.", "hops": "We found no measured barrier or rate that is known to be this defect's, so these values are unchecked. Models of films' anneals and transistors' drift that were built on like calculations have missed their tests against measurements."}, "density_g/cm³": 6.51, "sites": "8 in 8 cells, each chosen at random, apart from its cell's others", "mean_gap_eV": {"r²SCAN": 1.3, "HSE06": 2.27, "DD-PBE0": 3.01, "HISS": 3.22, "HSE06, relaxed": 2.33}, "sites_that_trap_no_further_electrons_in_r²SCAN,_which_alone_searched_them": 0, "other_sites_by_their_stable_charge_at_the_conduction_edge,_before_any_hop": {"r²SCAN": {"+2": 8}, "HSE06": {"+2": 8}, "DD-PBE0": {"+2": 8}, "HISS": {"+2": 8}, "HSE06, relaxed": {"+2": 8}}, "sites_whose_lowest_way_out_found_in_r²SCAN_is_to_ionise,_by_charge": {"0": 1}, "the level (+2/0) from the conduction edge, in eV": {"sites": 8, "mean": {"r²SCAN": 1.1, "HSE06": 0.98, "DD-PBE0": 0.66, "HISS": 0.61, "HSE06, relaxed": 0.95}, "standard_deviation": {"r²SCAN": 0.16, "HSE06": 0.16, "DD-PBE0": 0.16, "HISS": 0.18, "HSE06, relaxed": 0.15}, "least": {"r²SCAN": 0.78, "HSE06": 0.64, "DD-PBE0": 0.31, "HISS": 0.21, "HSE06, relaxed": 0.64}, "most": {"r²SCAN": 1.3, "HSE06": 1.16, "DD-PBE0": 0.84, "HISS": 0.8, "HSE06, relaxed": 1.12}}, "the level (+2/0) from the conduction edge once each charge has made the most downhill of its lowest few hops, if any, in eV": {"sites": 7, "mean": {"r²SCAN": 1.0, "HSE06": 0.86, "DD-PBE0": 0.54, "HISS": 0.52, "HSE06, relaxed": 0.83}, "standard_deviation": {"r²SCAN": 0.14, "HSE06": 0.14, "DD-PBE0": 0.14, "HISS": 0.17, "HSE06, relaxed": 0.14}, "least": {"r²SCAN": 0.78, "HSE06": 0.64, "DD-PBE0": 0.31, "HISS": 0.21, "HSE06, relaxed": 0.64}, "most": {"r²SCAN": 1.22, "HSE06": 1.09, "DD-PBE0": 0.76, "HISS": 0.72, "HSE06, relaxed": 1.06}}, "the formation energy at charge +2, in eV": {"sites": 8, "mean": {"r²SCAN": 2.09, "HSE06": 2.16, "DD-PBE0": 2.81, "HISS": 3.11, "HSE06, relaxed": 2.22}, "standard_deviation": {"r²SCAN": 0.51, "HSE06": 0.5, "DD-PBE0": 0.51, "HISS": 0.54, "HSE06, relaxed": 0.49}, "least": {"r²SCAN": 1.53, "HSE06": 1.65, "DD-PBE0": 2.3, "HISS": 2.49, "HSE06, relaxed": 1.68}, "most": {"r²SCAN": 3.03, "HSE06": 3.13, "DD-PBE0": 3.79, "HISS": 4.22, "HSE06, relaxed": 3.14}}, "the formation energy at charge 0, in eV": {"sites": 8, "mean": {"r²SCAN": 4.28, "HSE06": 4.13, "DD-PBE0": 4.13, "HISS": 4.32, "HSE06, relaxed": 4.12}, "standard_deviation": {"r²SCAN": 0.31, "HSE06": 0.27, "DD-PBE0": 0.28, "HISS": 0.29, "HSE06, relaxed": 0.26}, "least": {"r²SCAN": 3.79, "HSE06": 3.71, "DD-PBE0": 3.71, "HISS": 3.89, "HSE06, relaxed": 3.75}, "most": {"r²SCAN": 4.6, "HSE06": 4.41, "DD-PBE0": 4.42, "HISS": 4.65, "HSE06, relaxed": 4.42}}, "the energy of filling the same site's vacancy from H₂, from charge 0 to 0, for each H and with electrons at the conduction edge, in eV": {"sites": 6, "mean": {"r²SCAN": 0.18, "HSE06": 0.18, "DD-PBE0": 0.17, "HISS": 0.01}, "standard_deviation": {"r²SCAN": 0.06, "HSE06": 0.09, "DD-PBE0": 0.09, "HISS": 0.15}, "least": {"r²SCAN": 0.13, "HSE06": 0.07, "DD-PBE0": 0.02, "HISS": -0.26}, "most": {"r²SCAN": 0.29, "HSE06": 0.31, "DD-PBE0": 0.29, "HISS": 0.18}}, "the energy of filling the same site's vacancy from H₂, from charge +2 to 0, for each H and with electrons at the conduction edge, in eV": {"sites": 6, "mean": {"r²SCAN": 0.78, "HSE06": 0.69, "DD-PBE0": 0.35, "HISS": 0.25, "HSE06, relaxed": 0.66}, "standard_deviation": {"r²SCAN": 0.35, "HSE06": 0.38, "DD-PBE0": 0.38, "HISS": 0.47, "HSE06, relaxed": 0.38}, "least": {"r²SCAN": 0.34, "HSE06": 0.22, "DD-PBE0": -0.11, "HISS": -0.24, "HSE06, relaxed": 0.2}, "most": {"r²SCAN": 1.26, "HSE06": 1.24, "DD-PBE0": 0.92, "HISS": 1.01, "HSE06, relaxed": 1.21}}, "the barrier of the lowest hop found at charge 0 (H moves among the metals), in eV": {"sites": 7, "mean": {"r²SCAN": 0.76, "HSE06": 0.78, "DD-PBE0": 0.79, "HISS": 0.88, "HSE06, relaxed": 0.78}, "standard_deviation": {"r²SCAN": 0.29, "HSE06": 0.28, "DD-PBE0": 0.28, "HISS": 0.32, "HSE06, relaxed": 0.28}, "least": {"r²SCAN": 0.41, "HSE06": 0.4, "DD-PBE0": 0.41, "HISS": 0.43, "HSE06, relaxed": 0.4}, "most": {"r²SCAN": 1.15, "HSE06": 1.1, "DD-PBE0": 1.12, "HISS": 1.25, "HSE06, relaxed": 1.11}, "note": "In r²SCAN the defect would probably ionise first at 1 of them."}, "log10 of the rate per second of the lowest hop found at charge 0 (H moves among the metals), at 100 °C": {"sites": 7, "mean": {"r²SCAN": 3.2, "HSE06": 3.0, "DD-PBE0": 2.9, "HISS": 1.6, "HSE06, relaxed": 3.1}, "standard_deviation": {"r²SCAN": 3.9, "HSE06": 3.7, "DD-PBE0": 3.7, "HISS": 4.2, "HSE06, relaxed": 3.7}}, "log10 of the rate per second of the lowest hop found at charge 0 (H moves among the metals), at 250 °C": {"sites": 7, "mean": {"r²SCAN": 6.1, "HSE06": 5.9, "DD-PBE0": 5.8, "HISS": 4.9, "HSE06, relaxed": 6.0}, "standard_deviation": {"r²SCAN": 2.8, "HSE06": 2.6, "DD-PBE0": 2.7, "HISS": 3.0, "HSE06, relaxed": 2.7}}, "log10 of the rate per second of the lowest hop found at charge 0 (H moves among the metals), at 400 °C": {"sites": 7, "mean": {"r²SCAN": 7.7, "HSE06": 7.5, "DD-PBE0": 7.5, "HISS": 6.8, "HSE06, relaxed": 7.6}, "standard_deviation": {"r²SCAN": 2.2, "HSE06": 2.1, "DD-PBE0": 2.1, "HISS": 2.3, "HSE06, relaxed": 2.1}}, "the barrier of the lowest hop found at charge 0 (from two H on metals to H₂), in eV": {"sites": 4, "mean": {"HSE06": 1.24, "DD-PBE0": 1.27, "HISS": 1.49, "HSE06, relaxed": 1.24}, "standard_deviation": {"HSE06": 0.11, "DD-PBE0": 0.12, "HISS": 0.11, "HSE06, relaxed": 0.11}, "least": {"HSE06": 1.14, "DD-PBE0": 1.17, "HISS": 1.38, "HSE06, relaxed": 1.14}, "most": {"HSE06": 1.37, "DD-PBE0": 1.4, "HISS": 1.64, "HSE06, relaxed": 1.35}, "note": "In r²SCAN the hop is shallow at 3 of them, where a larger cell would probably lower its barrier."}, "log10 of the rate per second of the lowest hop found at charge 0 (from two H on metals to H₂), at 100 °C": {"sites": 4, "mean": {"HSE06": -2.4, "DD-PBE0": -2.7, "HISS": -5.7, "HSE06, relaxed": -2.3}, "standard_deviation": {"HSE06": 1.4, "DD-PBE0": 1.4, "HISS": 1.1, "HSE06, relaxed": 1.3}}, "log10 of the rate per second of the lowest hop found at charge 0 (from two H on metals to H₂), at 250 °C": {"sites": 4, "mean": {"HSE06": 2.2, "DD-PBE0": 1.9, "HISS": -0.2, "HSE06, relaxed": 2.2}, "standard_deviation": {"HSE06": 0.9, "DD-PBE0": 0.9, "HISS": 0.7, "HSE06, relaxed": 0.8}}, "log10 of the rate per second of the lowest hop found at charge 0 (from two H on metals to H₂), at 400 °C": {"sites": 4, "mean": {"HSE06": 4.7, "DD-PBE0": 4.5, "HISS": 2.9, "HSE06, relaxed": 4.7}, "standard_deviation": {"HSE06": 0.7, "DD-PBE0": 0.7, "HISS": 0.4, "HSE06, relaxed": 0.6}}, "the barrier of the lowest hop found at charge 0 (from two H on metals to one H on metal and a hydroxyl), in eV": {"sites": 6, "mean": {"HSE06": 1.17, "DD-PBE0": 1.18, "HISS": 1.4, "HSE06, relaxed": 1.18}, "standard_deviation": {"HSE06": 0.28, "DD-PBE0": 0.29, "HISS": 0.39, "HSE06, relaxed": 0.27}, "least": {"HSE06": 0.9, "DD-PBE0": 0.91, "HISS": 0.97, "HSE06, relaxed": 0.89}, "most": {"HSE06": 1.66, "DD-PBE0": 1.7, "HISS": 2.07, "HSE06, relaxed": 1.64}, "note": "In r²SCAN the defect would probably ionise first at 1 of them, and the hop is shallow at 4 of them, where a larger cell would probably lower its barrier."}, "log10 of the rate per second of the lowest hop found at charge 0 (from two H on metals to one H on metal and a hydroxyl), at 100 °C": {"sites": 6, "mean": {"HSE06": -1.1, "DD-PBE0": -1.4, "HISS": -4.3, "HSE06, relaxed": -1.3}, "standard_deviation": {"HSE06": 3.8, "DD-PBE0": 3.9, "HISS": 5.2, "HSE06, relaxed": 3.7}}, "log10 of the rate per second of the lowest hop found at charge 0 (from two H on metals to one H on metal and a hydroxyl), at 250 °C": {"sites": 6, "mean": {"HSE06": 3.0, "DD-PBE0": 2.8, "HISS": 0.7, "HSE06, relaxed": 2.9}, "standard_deviation": {"HSE06": 2.7, "DD-PBE0": 2.7, "HISS": 3.7, "HSE06, relaxed": 2.6}}, "log10 of the rate per second of the lowest hop found at charge 0 (from two H on metals to one H on metal and a hydroxyl), at 400 °C": {"sites": 6, "mean": {"HSE06": 5.3, "DD-PBE0": 5.2, "HISS": 3.6, "HSE06, relaxed": 5.2}, "standard_deviation": {"HSE06": 2.0, "DD-PBE0": 2.1, "HISS": 2.8, "HSE06, relaxed": 2.0}}}